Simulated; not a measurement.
{"formula": "ZrTi5Mn4", "space_group": "P4/mmm", "property": "orbital make-up of the electronic states", "method": {"name": "r²SCAN, with Löwdin's projections of the states", "program": "our DFT code", "known_error": "In our tests on 61 crystals, our DFT code and VASP agreed within 0.05 eV on a centre and 1 point on a share nine times in ten, but another choice of orbitals often changes a share by 10 to 60% of itself, and typically moves a centre by 0.1 eV, or by 0.3 for an early metal's d and 0.7 for a metal's p."}, "notes": ["Our DFT code projects the states on free atoms' orbitals, made orthogonal by Löwdin's method, and our own script averages over energy, so counts and shares are approximate.", "A shell's centre is the mean energy of the middle 80% of its filled states, over all its element's atoms, and its marks are the means around their 10% and 90% points. Its count includes its share of the bonds, so a formally empty shell has one too.", "Energies are from the Fermi level, and states are counted down to −12 eV, or −17 for Zr 4d and Ti 3d. A shell may have gaps between its marks, so its centre is a mean and needn't be a level. Weight in a distant band can pull a mark far out, and the centre too.", "Densities of states are of both spins, and are converged to about 5%, except beside narrow peaks and in dips. Those at the Fermi level are averaged over about 0.1 eV, so beside a steep edge they take in its tail.", "The rest of the states lies in shells that aren't named, such as most elements' outer s, or in no orbital, as between the atoms. Most metals' empty p shells aren't projected on, so their neighbours' counts and shares take in part of that weight.", "The remaining notes are on the crystal's structure and ground state.", "r²SCAN can give a metal moments that are too large, or that the real one lacks, and can choose the wrong order."], "caution": "The crystal's structure or ground state is in some doubt; see the notes after the results.", "structure": {"cell": {"a": 3.021, "c": 16.373}, "sites": [["Zr", "1a", 0, 0, 0], ["Ti", "1d", 0.5, 0.5, 0.5], ["Ti", "2h", 0.5, 0.5, 0.1369], ["Ti", "2h", 0.5, 0.5, 0.3115], ["Mn", "2g", 0, 0, 0.2215], ["Mn", "2g", 0, 0, 0.4078]], "relaxed_in": "r²SCAN", "starting_structure": "a calculated one from the Alexandria database"}, "values": {"filled_shells": {"Zr 4d": {"electrons_per_atom": 3.4, "centre_eV": -1.28, "lower_mark_eV": -2.8, "upper_mark_eV": -0.2}, "Ti 3d": {"electrons_per_atom": 2.9, "centre_eV": -1.67, "lower_mark_eV": -3.2, "upper_mark_eV": -0.4}, "Mn 3d": {"electrons_per_atom": 5.9, "centre_eV": -1.78, "lower_mark_eV": -3.0, "upper_mark_eV": -0.5}}, "states_at_the_fermi_level_per_eV_per_atom": 0.97, "mean_states_per_eV_per_atom_in_ranges_from_the_fermi_level": {"−1.5 to 0 eV": 1.36, "−0.3 to 0 eV": 1.12, "0 to 0.3 eV": 0.9, "0 to 1.5 eV": 0.84}, "shares_at_the_fermi_level_percent": {"Mn 3d": 36, "Ti 3d": 34, "Zr 4d": 16, "the rest": 14}, "states_at_the_fermi_level_per_eV_per_atom_of_its_element": {"Zr 4d": 1.55, "Ti 3d": 0.66, "Mn 3d": 0.87}}, "ground_state": {"method": "r²SCAN", "program": "our DFT code", "energy_above_hull_meV_per_atom": 30, "magnetic_order": "ferrimagnetic", "kind_of_order_is_decided_in_this_method": false}, "notes_on_the_results": {"notes": ["Within 1.5 eV of the Fermi level the density of states, per eV and atom and averaged over about 0.1 eV, is highest (1.62) at −1.00 eV. Within 1.5 eV of the Fermi level it is lowest (0.69) at +0.80 eV.", "The remaining notes are on the crystal's structure and ground state.", "The magnetic order is undecided, since the lowest states are too close to rank with confidence."]}, "run_times": {"this_property": ["Our DFT code, r²SCAN single point with density of states (10 atoms, 432 k-points, 1,936-point k-mesh for the density of states, spin-polarised): 42 s on 16 vCPUs (AMD EPYC)."]}}